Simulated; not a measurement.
{"property": "core-level binding energies and their shifts (XPS)", "surface": "bare monoclinic HfO₂(001)", "species": "Cl2 (chlorine), after a reaction on the surface. It is split into Cl (bonded to the surface's Hf) and Cl (bonded to the surface's O). Within the adsorbate 1 Cl–Cl bond opened. Within the slab 1 Hf–O bond opened and 1 Hf–O bond formed.", "structure_from": "r²SCAN+rVV10 in our DFT code relaxed it, after a search with a learned potential. That search was for the whole adsorbate and met this product on the way, so other products may lie lower, and the barrier to it wasn't calculated. In that functional it lies at -2.40 eV from the clean slab and the free adsorbate.", "series": ["Core levels of the products of the adsorption of chlorinating gases on bare monoclinic HfO₂(001), changing the gas", "Core levels of the products of the adsorption of Cl2 on monoclinic HfO₂(001), changing how the surface is ended"], "slab": "The slab was cut from the bulk crystal, with 4 trilayers, of which the lowest is held. Its back is bare and relaxed. Here its cell has 64 O, 32 Hf and 2 Cl in all, on 1.06 nm², which makes 0.95 of the added species per nm². The clean face is metastable, as a rearranged form of a slab of 96 atoms lies about 0.4 eV lower in r²SCAN+rVV10.", "definition": "A binding energy is the energy that takes one electron out of that atom's core shell, with the other electrons relaxed and the nuclei held, as in the main line of an X-ray photoelectron spectrum (XPS). It counts from the clean face's vacuum level, with the substrate's own lines held where they are on the clean face, as spectra are aligned in practice. A measured spectrum counts from the sample's Fermi level, and so lies several eV lower, so it's the distances between the lines here, the substrate's included, that compare with one. A shift is this line less the other, so that a positive one is a higher binding energy. Its initial-state part is the change in the depth of the shell's Kohn–Sham level without a hole, and its final-state part is the rest, which is negative where the hole is better screened. Satellites, multiplets and vibrations are left out.", "method": "Plane-wave PAW DFT in VASP 6.6.1, in r²SCAN, HSE06 and PBEsol, all on that one structure, with a cutoff of 450 eV, real-space projectors, Gaussian smearing of 0.05 eV, the Γ point, and the Coulomb kernel cut off across the vacuum. The PAW files are O, Hf_sv_GW and Cl_GW. Each energy is the difference of two self-consistent total energies, with and without the hole (ΔSCF). The hole is spherical and has no spin, and the rest of the core is frozen. The runs have no spin. The electron leaves the slab. Our own classical correction turns the thin slab, with a hole in every cell, into a thick solid with one hole. It treats the hole as a charge in a layered dielectric (after Komsa and Pasquarello, Phys. Rev. Lett. 110, 095505, 2013), whose permittivity is the slab's own answer to a field in r²SCAN. With a hole the bands' fillings are held, with few or no empty bands, so VASP's warnings of too few bands and of their order are expected. The energy is minimised until a step gains under 3 meV, or for at most 16 steps (twice, if those still gain over 30), in PBEsol from the ground state's orbitals, and then in each other functional from the last one's. That aims at the state which grows out of the ground state, though where the hole pulls an empty level down, electrons can drift into it. Charges are Bader's, from critic2, and count the hole's own. They're only a rough guide to a shift, since a hole makes its atom's basin swell, and the border between two atoms of one element moves easily. So a species' gain of Bader electrons overstates what the hole draws from the slab, most of all where its atom is bonded to the surface. A bond here is a distance within about 0.4 Å of the sum of two covalent radii.", "scale": "The calculation gives only differences, so each functional is made to match one measured line of each element, which no shift depends on: Cl 2p3/2 at 207.39 eV in HCl gas (as given by Beach, 1985); Hf 4f7/2 at 14.2 eV from the Fermi level in hafnium (as given by the X-Ray Data Booklet), with HSE06 made to match r²SCAN on HfCl4 gas instead; O 1s at 539.9 eV in H2O gas (as given by Ozaki et al., 2016). ", "known_errors": "Our lab check was on OH, water and small molecules on oxides, half of them on TiO₂. r²SCAN missed 14 measured shifts between two lines of one element in one sample by 0.30 eV on average, or 11% of their mean size (HSE06 by 0.31 eV and PBEsol by 0.29 eV), and by 1.1 at most, and had the right sign in 14 of the 14 of 0.2 eV or more. It missed 4 distances between lines of unlike elements by 0.34 eV on average, or 0.16% (HSE06 by 0.26 eV and PBEsol by 0.53 eV), and by 0.5 at most. That met our own marks. It had no case like this one, with such a species on this sort of substrate, so these values' errors may be larger. A transition metal's own line in a compound is less sure: r²SCAN missed 6 measured shifts of Ti, Cr, Fe and Co between gases by 0.45 eV on average, or 18% (HSE06 by 0.30 eV). The scale of Hf is set in a metallic crystal, and carries over to other materials less well. On such scales r²SCAN's binding energies of gases were off from measurements by -0.1 to +0.1 eV for Sn, -1.2 to -0.3 eV for Ti, -1.1 to -0.3 eV for Cr, +0.3 to +0.4 eV for Fe and +0.2 to +0.9 eV for Co (at most 0.3%), and no other element was tested. A distance between such a line and another element's has that error too, and shifts between like compounds should be surer. On the molecules by which we chose the PAW files, r²SCAN's shifts differed on average from those of all-electron PySCF, whose whole core relaxes, by 0.09 eV for Cl (3%; 7 molecules; 0.03 eV in the final-state part alone), 0.04 eV for Hf (2%; 3 molecules; 0.25 eV in the final-state part alone) and 0.03 eV for O (2%; 8 molecules; 0.05 eV in the final-state part alone). In tests on a few insulators and semiconductors, a line moved by 0.03 eV on average and 0.16 at most with the holes twice as far apart, at the same coverage (21 holes, in PBEsol); by 0.03 eV on average and 0.10 at most with a thicker slab (9 holes, in PBEsol); by 0.01 eV on average and 0.08 at most with a finer k-mesh (15 holes, in PBEsol); by 0.03 eV on average and 0.13 at most with a cutoff of 600 eV and exact projectors (9 holes, in r²SCAN). Between our thin slabs of one compound, the distance of the substrate's own lines from each other varies by up to about 0.4 eV (0.7 in SrTiO₃). No shift of a surface species from a free molecule was checked against measurements, and such a one also has the error of the face's vacuum level. The lines are for this coverage, and include the field of the species in the other cells. In three PBEsol tests outside metals, a quarter of the coverage moved a line by 0.14 to 0.37 eV, or 14 to 27% of the species' change to the vacuum level. A line also depends on its structure: bonds 0.02 Å shorter moved one molecule's Hf 4f by 0.22 eV.", "substrate": {"about": "Its own lines are of a hole on one atom near the clean slab's middle, which is only 5 Å under its outermost atoms, moved by their initial-state shifts to the mean of that element's atoms there.", "binding_energy_eV": {"Hf 4f7/2": {"r²SCAN": 22.11, "HSE06": 22.1, "PBEsol": 21.76}, "O 1s": {"r²SCAN": 536.05, "HSE06": 536.04, "PBEsol": 536.18}}, "standard_deviation_of_those_atoms'_levels_in_r²SCAN_eV": {"Hf": 0.02, "O": 0.19}, "electronic_permittivity_in_the_slab's_middle_in_r²SCAN": 4.2, "change_of_the_vacuum_level_from_the_clean_face's_in_r²SCAN_eV": 0.29}, "lines": [{"line": "Cl 2p3/2", "atom": "Cl1", "which_is": "Cl, bonded to Hf of the surface", "atoms_like_it_with_itself": 1, "bond_lengths_ang": {"surface Hf": [2.38]}, "height_over_the_clean_face's_outermost_heavy_atom_ang": 0.9, "binding_energy_eV": {"r²SCAN": 204.07, "HSE06": 204.08, "PBEsol": 204.11}, "shifts": [{"from": "free Cl2's Cl bonded to Cl", "eV": {"r²SCAN": -3.85, "HSE06": -3.82, "PBEsol": -3.8}, "initial-state_part_in_r²SCAN_eV": -1.89, "final-state_part_in_r²SCAN_eV": -1.96}], "in_r²SCAN": {"bader_charge_without_and_with_the_hole_e": [-0.67, 0.07], "species'_gain_of_bader_electrons_with_the_hole": 0.26, "correction_for_the_hole's_images_already_included_eV": 3.08}}, {"line": "Cl 2p3/2", "atom": "Cl2", "which_is": "Cl, bonded to O of the surface", "atoms_like_it_with_itself": 1, "bond_lengths_ang": {"surface O": [1.7]}, "height_over_the_clean_face's_outermost_heavy_atom_ang": 1.3, "rerun": "So r²SCAN and HSE06 were run again from r²SCAN's own ground state, which stops sooner, with less of that transfer, and those are the values here. Where a transfer is real, the first value may be the better one. PBEsol's correction for the images takes the new dipole too. At first r²SCAN gave 206.29 eV.", "doubt": "Its energy was slow to settle, probably as electrons drifted into a level that the hole pulls down. So every functional's value may include some or all of that transfer, and a measured line may be split, or lie higher. ", "binding_energy_eV": {"r²SCAN": 206.5, "HSE06": 206.67, "PBEsol": 206.41}, "shifts": [{"from": "free Cl2's Cl bonded to Cl", "eV": {"r²SCAN": -1.42, "HSE06": -1.22, "PBEsol": -1.5}, "initial-state_part_in_r²SCAN_eV": 0.6, "final-state_part_in_r²SCAN_eV": -2.02}], "in_r²SCAN": {"bader_charge_without_and_with_the_hole_e": [0.17, 0.54], "species'_gain_of_bader_electrons_with_the_hole": 0.61, "correction_for_the_hole's_images_already_included_eV": 3.04}}, {"line": "Hf 4f7/2", "atom": "Hf3", "which_is": "surface Hf bonded to 4 O, and to Cl of the species", "atoms_like_it_with_itself": 1, "bond_lengths_ang": {"O": [1.91, 1.97, 2.1, 2.17], "species Cl": [2.38]}, "height_over_the_clean_face's_outermost_heavy_atom_ang": -0.8, "binding_energy_eV": {"r²SCAN": 22.06, "HSE06": 22.05, "PBEsol": 21.73}, "shifts": [{"from": "the substrate's own line", "eV": {"r²SCAN": -0.05, "HSE06": -0.05, "PBEsol": -0.03}, "initial-state_part_in_r²SCAN_eV": -0.26, "final-state_part_in_r²SCAN_eV": 0.21}], "in_r²SCAN": {"bader_charge_without_and_with_the_hole_e": [2.52, 2.64], "correction_for_the_hole's_images_already_included_eV": 2.9}}, {"line": "O 1s", "atom": "O4", "which_is": "surface O bonded to 2 Hf, and to Cl of the species", "atoms_like_it_with_itself": 1, "bond_lengths_ang": {"Hf": [2.18, 2.34], "species Cl": [1.7]}, "height_over_the_clean_face's_outermost_heavy_atom_ang": 0.1, "doubt": "Its energy was slow to settle, probably as electrons drifted into a level that the hole pulls down. So every functional's value may include some or all of that transfer, and a measured line may be split, or lie higher. ", "binding_energy_eV": {"r²SCAN": 538.07, "HSE06": 538.2, "PBEsol": 538.1}, "shifts": [{"from": "the substrate's own line", "eV": {"r²SCAN": 2.02, "HSE06": 2.15, "PBEsol": 1.92}, "initial-state_part_in_r²SCAN_eV": 1.79, "final-state_part_in_r²SCAN_eV": 0.23}], "in_r²SCAN": {"bader_charge_without_and_with_the_hole_e": [-0.89, -0.56], "correction_for_the_hole's_images_already_included_eV": 2.92}}, {"line": "Hf 4f7/2", "atom": "Hf5", "which_is": "surface Hf bonded to 6 O", "atoms_like_it_with_itself": 1, "bond_lengths_ang": {"O": [1.97, 2.01, 2.04, 2.11, 2.34, 2.35]}, "height_over_the_clean_face's_outermost_heavy_atom_ang": -0.9, "binding_energy_eV": {"r²SCAN": 22.01, "HSE06": 22.0, "PBEsol": 21.68}, "shifts": [{"from": "the substrate's own line", "eV": {"r²SCAN": -0.1, "HSE06": -0.1, "PBEsol": -0.08}, "initial-state_part_in_r²SCAN_eV": -0.3, "final-state_part_in_r²SCAN_eV": 0.2}], "in_r²SCAN": {"bader_charge_without_and_with_the_hole_e": [2.61, 2.75], "correction_for_the_hole's_images_already_included_eV": 2.86}}, {"line": "O 1s", "atom": "O6", "which_is": "surface O bonded to 2 Hf", "atoms_like_it_with_itself": 1, "bond_lengths_ang": {"Hf": [1.96, 1.97]}, "height_over_the_clean_face's_outermost_heavy_atom_ang": 0.0, "binding_energy_eV": {"r²SCAN": 535.03, "HSE06": 534.99, "PBEsol": 535.21}, "shifts": [{"from": "the substrate's own line", "eV": {"r²SCAN": -1.01, "HSE06": -1.05, "PBEsol": -0.97}, "initial-state_part_in_r²SCAN_eV": -1.06, "final-state_part_in_r²SCAN_eV": 0.05}], "in_r²SCAN": {"bader_charge_without_and_with_the_hole_e": [-1.21, -0.72], "correction_for_the_hole's_images_already_included_eV": 2.91}}], "agreement_of_the_functionals": {"shifts_whose_sign_they_agree_on": 4, "shifts_whose_sign_they_disagree_on": 0, "other_shifts_within_0.1_eV_of_zero_in_one_or_more": 2, "their_mean_span": "0.11 eV, or 8% of the shifts' mean size"}, "clean_face's_top_atoms'_binding_energies_in_r²SCAN_eV": ["O bonded to 2 Hf, 0.3 Å deep: 535.15", "Hf bonded to 5 O, 0.9 Å deep: 22.14", "Hf bonded to 6 O, 1.1 Å deep: 21.97", "O bonded to 3 Hf, 1.7 Å deep: 536.33", "O bonded to 4 Hf, 2.0 Å deep: 536.36", "O bonded to 4 Hf, 2.6 Å deep: 536.13"], "structure": {"about": "In Å, with z along the outward normal. The atoms with lines are numbered, and the rest of the species and the slab's nearest atoms follow.", "cell_ang": [[10.179, 0.0, 0.0], [0.0, 10.368, 0.0], [0.0, 0.0, 22.0]], "atoms": ["Cl1 0.00 0.00 0.00", "Cl2 2.53 2.74 0.45", "Hf3 -0.71 1.50 -1.72", "O4 3.66 2.90 -0.81", "Hf5 4.68 1.02 -1.77", "O6 3.18 0.07 -0.91", "O -1.82 2.77 -0.83", "Hf 2.73 -1.48 -2.03", "O 0.76 2.58 -2.44", "O 6.35 0.01 -1.30", "O 4.18 -0.34 -3.20", "O -1.17 -0.15 -2.93", "O 5.82 2.65 -2.47", "O -1.63 2.36 -3.48", "Hf 2.19 3.94 -2.04", "O 3.50 2.23 -3.40", "O 3.82 4.93 -2.96", "O 3.62 -2.88 -0.91", "O 1.66 -0.45 -3.72", "Hf -2.90 3.94 -2.03", "Hf -0.07 3.39 -4.37", "O -1.69 -2.73 -0.91", "O 1.10 5.29 -1.19", "Hf 5.02 3.37 -4.30", "Hf -2.28 0.80 -4.74", "O -3.96 5.24 -1.04", "Hf 2.85 0.80 -4.74", "O -3.40 -0.66 -4.01", "O 0.91 -2.41 -2.38", "Hf -2.67 -1.40 -2.08"]}, "run_times": ["the ground state of a slab in VASP, in PBEsol and then r²SCAN and then HSE06, with its answer to a field (98 atoms): 1,508 s on 16 vCPUs (AMD EPYC).", "a core hole of a slab in VASP, in PBEsol and then r²SCAN and then HSE06, 6 runs (98 atoms): 1,267 to 1,890 s each on 16 vCPUs (AMD EPYC, Intel Xeon).", "a core hole of a slab in VASP, in r²SCAN and then HSE06 (98 atoms): 1,287 s on 16 vCPUs (Intel Xeon)."]}